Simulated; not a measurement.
{"formula": "TaCuSi", "space_group": "Pnma", "property": "orbital make-up of the electronic states", "method": {"name": "r²SCAN, with Löwdin's projections of the states", "program": "our DFT code", "known_error": "In our tests on 61 crystals, our DFT code and VASP agreed within 0.05 eV on a centre and 1 point on a share nine times in ten, but another choice of orbitals often changes a share by 10 to 60% of itself, and typically moves a centre by 0.1 eV, or by 0.3 for an early metal's d and 0.7 for a metal's p."}, "notes": ["Our DFT code projects the states on free atoms' orbitals, made orthogonal by Löwdin's method, and our own script averages over energy, so counts and shares are approximate.", "A shell's centre is the mean energy of the middle 80% of its filled states, over all its element's atoms, and its marks are the means around their 10% and 90% points. Its count includes its share of the bonds, so a formally empty shell has one too.", "Energies are from the Fermi level, and states are counted down to −12 eV, or −17 for Ta 5d and Si 3p. A shell may have gaps between its marks, so its centre is a mean and needn't be a level. Weight in a distant band can pull a mark far out, and the centre too.", "Densities of states are of both spins, and are converged to about 5%, except beside narrow peaks and in dips. Those at the Fermi level are averaged over about 0.1 eV, so beside a steep edge they take in its tail.", "The rest of the states lies in shells that aren't named, such as most elements' outer s, or in no orbital, as between the atoms. Most metals' empty p shells aren't projected on, so their neighbours' counts and shares take in part of that weight.", "These states are calculated without spin–orbit coupling, which would split Ta 5d."], "structure": {"cell": {"a": 6.237, "b": 3.677, "c": 7.202}, "sites": [["Ta", "4c", 0.0153, 0.25, 0.1689], ["Cu", "4c", 0.1575, 0.25, 0.5726], ["Si", "4c", 0.2822, 0.25, 0.8808]], "relaxed_in": "r²SCAN", "starting_structure": "a calculated one from the Open Quantum Materials Database"}, "values": {"filled_shells": {"Ta 5d": {"electrons_per_atom": 4.3, "centre_eV": -2.99, "lower_mark_eV": -7.2, "upper_mark_eV": -0.8}, "Cu 3d": {"electrons_per_atom": 9.6, "centre_eV": -4.46, "lower_mark_eV": -5.7, "upper_mark_eV": -2.8}, "Si 3p": {"electrons_per_atom": 3.2, "centre_eV": -4.55, "lower_mark_eV": -7.3, "upper_mark_eV": -1.8}}, "states_at_the_fermi_level_per_eV_per_atom": 0.092, "mean_states_per_eV_per_atom_in_ranges_from_the_fermi_level": {"−1.5 to 0 eV": 0.41, "−0.3 to 0 eV": 0.17, "0 to 0.3 eV": 0.12, "0 to 1.5 eV": 0.43}, "shares_at_the_fermi_level_percent": {"Ta 5d": 68, "Si 3p": 13, "Cu 3d": 10, "the rest": 9}, "states_at_the_fermi_level_per_eV_per_atom_of_its_element": {"Ta 5d": 0.19, "Cu 3d": 0.029, "Si 3p": 0.036}}, "ground_state": {"method": "r²SCAN", "program": "our DFT code", "energy_above_hull_meV_per_atom": 15, "magnetic_order": "none"}, "notes_on_the_results": {"notes": ["Within 1.5 eV of the Fermi level the density of states, per eV and atom and averaged over about 0.1 eV, is highest (0.73) at +1.20 eV. Within 1.5 eV of the Fermi level it is lowest (0.059) at +0.05 eV."]}, "run_times": {"this_property": ["Our DFT code, r²SCAN single point with density of states (12 atoms, 300 k-points, 1,782-point k-mesh for the density of states): 33 s on 16 vCPUs (AMD EPYC)."]}}